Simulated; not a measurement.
{"material": "amorphous B₄₂Si₄₀Al₁₈ oxynitride with 48% N", "family": "silicate glasses and oxynitrides", "design": {"base": "B", "second": "Si", "second_percent": 40, "third": "Al", "third_percent": 18, "fourth": null, "fourth_percent": 0, "nitrogen": 48}, "nominal_atomic_percent": {"Al": 7.59, "B": 17.71, "N": 27.76, "O": 30.07, "Si": 16.87}, "method": "One cell of this glass, which learned potentials quenched from the melt and DFT then relaxed. One cell's values scatter about the glass's. Springs kept the hot anions from pairing. So fast a quench leaves more disorder than a real glass has, and the composition may really crystallise or unmix. VASP then calculated the cells in r²SCAN+rVV10 at one k-point, without spin. A cell counts as relaxed if no force is over 0.15 eV/Å. A learned potential proposes how the ions follow a strain or a field, and directions in which it slides are pinned. That can leave one cell's modulus a fifth too high. The moduli are Voigt's averages, an upper bound. Neighbours are counted within 1.32 times the cation's usual distance to its three nearest anions, and their means are over the cations. The mean bond length averages each kind of bond's median. The formation energy is from the elements' crystals and molecules, whose runs had their own cutoff and k-meshes, with no correction. The electrons' responses are plain r²SCAN's. The spectrum is of independent electrons on a finer mesh, with the empty bands raised by HSE06's shift. Tauc's line is fitted where α is 30,000 to 200,000 per cm, and no gap is given where it ends well below the cells' lowest transitions. The index is at 633 nm, from ε∞ in a finite field, with that spectrum's dispersion.", "check_against_measurements": {"summary": "Against measurements on dense films and bulk glasses of oxides and oxynitrides, this method's mean error, and its root-mean-square error in a change, were: density 1% low and 5% (45 cases); Young's modulus 18% low and 21% (29 cases); index 1% high and 3% (34 cases); dielectric constant κ 3% low and 37% (76 cases); Tauc gap 13% low and 23% (31 cases, and 1 with no value). Over amorphous materials of all sorts, they were 1% high and 2% for 50 bond lengths, and 1% high and 13% for 53 coordination numbers. No formation energy or thermal conductivity was compared.", "properties": {"density": {"bar": "met", "least_change_taken_as_resolved": "12%"}, "Young's modulus": {"bar": "missed, with an error in a change of 21% (23% among films), against a bar of 11% and 64% for predicting no change", "least_change_taken_as_resolved": "26%"}, "refractive index": {"bar": "missed, with an error in a change of 4.1% among films, against a bar of 3.5% and 19% for predicting no change", "least_change_taken_as_resolved": "7%"}, "dielectric constant κ": {"bar": "missed, with an error in a change of 37% (45% among films), against a bar of 15% and 90% for predicting no change", "least_change_taken_as_resolved": "57%"}, "Tauc gap": {"bar": "missed, with an error in a change of 23%, against a bar of 9% and 39% for predicting no change", "least_change_taken_as_resolved": "26%"}, "mean bond length": {"bar": "missed, with an error in a change of 2.7% among films, against a bar of 2% and 22% for predicting no change", "least_change_taken_as_resolved": "4%"}, "mean coordination number": {"bar": "missed, with an error in a change of 13% (15% among films), against a bar of 10% and 69% for predicting no change", "least_change_taken_as_resolved": "17%"}}}, "caution": "Some of these results are doubtful; see the notes after them.", "atoms_in_the_cell": {"Al": 8, "B": 18, "N": 28, "O": 31, "Si": 17}, "density_g_per_cm3": 2.518, "youngs_modulus_gpa": 137.379, "mean_coordination": 3.581, "mean_bond_length_angstrom": 1.62, "formation_energy_ev_per_atom": -1.897, "bulk_modulus_gpa": 89.083, "shear_modulus_gpa": 55.262, "failures": [], "structure_from_the_learned_potential": {"cubic_cell_side_angstrom": 10.578, "positions_angstrom": {"Al": [[3.696, 6.251, 6.032], [0.516, 0.324, 10.254], [10.28, 0.13, 4.892], [4.106, 5.408, 9.276], [1.134, 5.453, 8.335], [1.327, 5.805, 3.47], [7.307, 4.735, 0.624], [3.842, 1.768, 6.455]], "B": [[8.619, 5.807, 8.072], [6.966, 2.494, 6.03], [5.685, 3.034, 9.885], [6.094, 4.513, 5.327], [1.059, 2.578, 0.656], [2.331, 3.3, 7.824], [2.594, 8.468, 6.88], [1.119, 7.075, 5.854], [6.138, 9.105, 5.938], [9.751, 7.309, 9.027], [4.346, 4.879, 0.816], [8.164, 3.045, 9.272], [6.105, 0.862, 7.442], [2.37, 9.765, 8.979], [3.067, 9.117, 1.988], [8.669, 8.77, 3.347], [4.827, 0.389, 2.036], [10.503, 2.668, 8.82]], "N": [[3.108, 5.444, 4.399], [5.399, 4.398, 10.377], [7.335, 5.913, 7.961], [3.68, 10.167, 2.591], [2.093, 8.306, 1.557], [2.513, 2.429, 0.591], [8.073, 1.58, 5.765], [9.122, 2.366, 8.374], [0.967, 9.827, 8.919], [7.685, 6.405, 1.313], [5.527, 5.703, 5.772], [9.7, 8.293, 2.38], [0.813, 4.212, 4.221], [3.95, 4.231, 2.057], [3.722, 6.063, 0.365], [6.249, 10.012, 5.041], [3.192, 8.992, 8.102], [2.751, 3.29, 6.379], [10.0, 0.034, 6.746], [5.913, 8.293, 7.027], [1.697, 5.837, 6.52], [8.833, 9.965, 4.088], [4.832, 1.787, 2.343], [2.358, 2.012, 3.28], [0.354, 2.097, 10.059], [5.739, 1.978, 6.601], [1.155, 8.322, 6.673], [9.916, 6.0, 8.373]], "O": [[3.184, 0.506, 5.349], [2.928, 0.045, 9.993], [10.525, 1.681, 4.238], [7.475, 8.042, 3.381], [5.456, 3.815, 4.163], [1.595, 6.596, 9.676], [1.221, 9.948, 3.717], [4.963, 0.165, 7.817], [7.791, 8.97, 0.517], [4.805, 1.999, 9.978], [7.32, 0.392, 7.887], [4.544, 6.356, 7.911], [0.783, 3.492, 8.058], [3.408, 7.956, 5.915], [2.771, 4.424, 8.66], [0.402, 2.951, 1.798], [5.505, 8.872, 9.647], [9.806, 7.424, 10.39], [5.737, 10.528, 1.149], [5.51, 6.152, 3.115], [7.176, 3.828, 5.745], [8.508, 4.012, 10.152], [1.289, 5.886, 1.756], [0.783, 7.087, 4.545], [9.443, 8.403, 8.262], [6.954, 3.674, 1.965], [0.407, 10.42, 1.289], [2.861, 1.992, 8.277], [7.117, 1.5, 3.444], [5.533, 8.067, 1.555], [6.827, 2.687, 9.239]], "Si": [[3.378, 2.629, 2.068], [8.77, 7.702, 0.994], [6.179, 9.109, 0.502], [6.048, 6.536, 7.175], [8.719, 1.074, 7.253], [0.773, 2.74, 3.406], [0.067, 9.283, 7.584], [6.565, 7.111, 2.395], [4.429, 5.02, 3.461], [4.905, 9.146, 8.179], [3.254, 1.645, 9.842], [6.194, 2.66, 2.888], [1.985, 4.441, 5.436], [0.599, 9.175, 2.266], [7.544, 0.407, 4.592], [2.132, 6.646, 0.621], [2.636, 0.42, 3.849]]}}, "structure_relaxed_by_dft": {"cubic_cell_side_angstrom": 10.541, "positions_angstrom": {"Al": [[3.691, 6.239, 6.005], [0.343, 0.309, 10.224], [10.263, 0.107, 4.883], [4.106, 5.41, 9.243], [1.143, 5.429, 8.312], [1.295, 5.761, 3.462], [7.277, 4.736, 0.598], [3.832, 1.723, 6.485]], "B": [[8.593, 5.796, 8.018], [6.953, 2.501, 5.987], [5.664, 3.044, 9.851], [6.103, 4.519, 5.278], [1.031, 2.545, 0.665], [2.338, 3.278, 7.82], [2.59, 8.45, 6.84], [1.113, 7.044, 5.841], [6.083, 9.079, 5.859], [9.724, 7.292, 8.999], [4.329, 4.882, 0.816], [8.128, 3.049, 9.212], [6.095, 0.894, 7.417], [2.392, 9.721, 8.983], [3.102, 9.059, 1.98], [8.636, 8.708, 3.363], [4.823, 0.391, 2.044], [10.455, 2.672, 8.796]], "N": [[3.092, 5.398, 4.394], [5.395, 4.411, 10.338], [7.298, 5.908, 7.968], [3.679, 10.13, 2.596], [2.091, 8.277, 1.559], [2.477, 2.368, 0.595], [8.042, 1.566, 5.728], [9.086, 2.372, 8.324], [0.986, 9.807, 8.93], [7.635, 6.395, 1.297], [5.539, 5.708, 5.715], [9.67, 8.233, 2.392], [0.786, 4.181, 4.237], [3.912, 4.209, 2.033], [3.729, 6.076, 0.371], [6.171, 9.993, 4.96], [3.186, 8.948, 8.069], [2.749, 3.257, 6.379], [9.997, 0.051, 6.737], [5.901, 8.287, 6.973], [1.71, 5.813, 6.508], [8.806, 9.894, 4.109], [4.812, 1.781, 2.363], [2.334, 1.992, 3.289], [0.291, 2.084, 10.038], [5.728, 2.002, 6.57], [1.149, 8.294, 6.657], [9.892, 6.004, 8.312]], "O": [[3.156, 0.479, 5.368], [3.043, 10.522, 9.968], [10.45, 1.652, 4.214], [7.43, 7.991, 3.387], [5.449, 3.802, 4.122], [1.583, 6.566, 9.649], [1.216, 9.905, 3.729], [4.937, 0.199, 7.772], [7.789, 8.958, 0.519], [4.79, 2.011, 9.976], [7.303, 0.396, 7.861], [4.531, 6.324, 7.845], [0.793, 3.498, 8.058], [3.388, 7.94, 5.856], [2.788, 4.4, 8.659], [0.385, 2.939, 1.807], [5.523, 8.855, 9.585], [9.78, 7.385, 10.364], [5.735, 10.52, 1.136], [5.444, 6.14, 3.067], [7.183, 3.828, 5.685], [8.479, 4.031, 10.08], [1.287, 5.839, 1.75], [0.76, 7.047, 4.534], [9.414, 8.407, 8.261], [6.942, 3.667, 1.933], [0.371, 10.377, 1.3], [2.839, 1.95, 8.273], [7.125, 1.493, 3.404], [5.5, 8.07, 1.532], [6.793, 2.681, 9.183]], "Si": [[3.348, 2.604, 2.067], [8.746, 7.669, 1.003], [6.176, 9.109, 0.483], [6.044, 6.534, 7.124], [8.699, 1.078, 7.21], [0.746, 2.719, 3.411], [0.091, 9.267, 7.579], [6.516, 7.096, 2.378], [4.393, 4.989, 3.437], [4.892, 9.136, 8.129], [3.256, 1.594, 9.83], [6.188, 2.651, 2.86], [1.978, 4.402, 5.436], [0.599, 9.13, 2.271], [7.512, 0.391, 4.561], [2.129, 6.627, 0.63], [2.637, 0.403, 3.855]]}}, "notes_on_the_results": {"known_limit": "Over the 6 cells of amorphous B₄₂Si₄₀Al₁₈ oxynitride with 48% N, 8 of the 108 B atoms have only two neighbours. The learned potential's fast quench often leaves such atoms, so boron's coordination here, and the properties that depend on it, needn't be a real glass's."}, "run_times": ["melt and quench on the learned potential PET-MAD-S 1.6 (with VASP's single points, to correct its pressure), 6 runs (97 to 102 atoms): 2,854 to 6,945 s each on 4 vCPUs (AMD EPYC, Intel Xeon).", "r²SCAN+rVV10 relaxation in VASP, 6 runs (97 to 102 atoms): 249 to 606 s each on 16 vCPUs (AMD EPYC, Intel Xeon).", "r²SCAN response to a field in VASP, 4 runs (102 atoms): 947 to 1,938 s each on 16 vCPUs (AMD EPYC).", "r²SCAN+rVV10 force constants in VASP, 4 runs (102 atoms): 451 to 814 s each on 16 vCPUs (AMD EPYC, Intel Xeon).", "r²SCAN+rVV10 elastic constants in VASP, 6 runs (97 to 102 atoms): 557 to 904 s each on 16 vCPUs (AMD EPYC, Intel Xeon).", "HSE06 levels in VASP, 4 runs (102 atoms): 117 to 163 s each on 16 vCPUs (AMD EPYC).", "r²SCAN optical spectrum in VASP, 4 runs (102 atoms): 328 to 720 s each on 16 vCPUs (AMD EPYC, Intel Xeon)."]}